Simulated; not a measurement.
{"formula": "LaNi3Ga2", "space_group": "P6/mmm", "property": "plasma frequency and Fermi velocity", "method": {"name": "r²SCAN", "program": "The DFT code and BoltzTraP2 26.3.1", "known_error": "In our tests on 28 metals, its plasma frequencies missed the measured ones by 13% in the median and were mostly too high, most of all in the magnets Fe and FeSn, at 1.7 and 2.6 times the measured."}, "notes": ["BoltzTraP2 interpolated the bands from 429 irreducible k-points. The sums over the Fermi surface are at 300 K, without spin–orbit coupling. The plasma frequency is Drude's, unscreened. All electrons are taken to have one mean free path λ, which isn't calculated. Correlations that make electrons heavier are left out."], "caution": "The crystal's structure or ground state is in some doubt; see the notes after the results.", "values": {"plasma_frequency_eV": 4.89, "rms_fermi_velocity_1e5_m_per_s": 5.17, "resistivity_times_mean_free_path_1e-16_ohm_m2": 11.5, "lowest_plasma_frequency_eV": 3.49, "highest_plasma_frequency_eV": 6.89, "resistivity_times_mean_free_path_along_best_axis_1e-16_ohm_m2": 6.72, "resistivity_times_mean_free_path_along_worst_axis_1e-16_ohm_m2": 17.9}, "structure": {"cell": {"a": 5.34, "c": 3.783}, "sites": [["La", "1a", 0, 0, 0], ["Ni", "3g", 0.5, 0, 0.5], ["Ga", "2c", "1/3", "2/3", 0]], "relaxed_in": "r²SCAN", "starting_structure": "a calculated one from the Open Quantum Materials Database"}, "ground_state": {"method": "r²SCAN", "program": "dft", "energy_above_hull_meV_per_atom": 13, "magnetic_order": "none"}, "notes_on_the_results": {"notes": ["The plasma frequency is 3.49 eV in the ab plane and 6.89 along c, with a root mean square of 4.89. On their own k-mesh, these sums have 0.53 states per eV and atom at the Fermi level.", "The resistivity times λ is 17.9 × 10⁻¹⁶ Ω m² in the ab plane and 6.72 along c, with a harmonic mean of 11.5.", "The remaining notes are on the crystal's structure and ground state.", "Another structure of this formula, one built by analogy with a form of TbNi₃Ga₂, in space group P6/mmm too but with its atoms arranged differently, lies 6 meV per atom below the crystal."]}, "run_times": {"this_property": ["r²SCAN single point with band energies, 4 runs (6 atoms, 704 k-points): from 14 s (bands at 171 k-points) to 43 s (bands at 320 k-points) on 4 vCPUs (Intel Xeon), summing to 1.7 min.", "r²SCAN single point with band energies (6 atoms, 704 k-points, bands at 429 k-points): 10 s on 16 vCPUs (Intel Xeon).", "BoltzTraP2, band interpolation and Boltzmann transport, 3 runs (6 atoms, 5 bands): from 6 s (84 irreducible k-points) to 8 s (429 irreducible k-points) on 4 vCPUs (Intel Xeon), summing to 20 s.", "Together these used 11 vCPU-minutes."]}}